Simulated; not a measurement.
{"formula": "Ag3PdF7", "space_group": "Cm", "property": "Bader charges", "method": {"name": "r²SCAN, with Bader's analysis of the density", "program": "our DFT code", "known_error": "In our tests on over 100 crystals, our DFT code's and VASP's mean charges of an element differed by 0.01 e in the median, and by about 0.3 e at most, in perchlorates, where our DFT code's match a calculation with all the electrons."}, "notes": ["Sites are numbered by element in the order of the structure's list, and are given only where an element's atoms differ by 0.05 e or more.", "A Bader charge is not an oxidation state: in a salt it's usually smaller, and in an alloy it also counts how the atoms share the space.", "Our own script averages the atoms' charges, and gives any maximum of the density on a bond between two like atoms of a non-metal or metalloid to those atoms.", "The remaining notes are on the crystal's structure and ground state.", "r²SCAN puts Cu's and Ag's filled d levels too high, so such a compound's gap is typically 1 to 2 eV too narrow, and can close."], "caution": "The crystal's structure or ground state is in some doubt; see the notes after the results.", "structure": {"cell": {"a": 7.78, "b": 7.771, "c": 5.798, "beta": 118.3}, "sites": [["Ag", "2a", 0, 0, 0], ["Ag", "4b", 0.0012, 0.2366, 0.406], ["Pd", "2a", 0.4944, 0, -0.0852], ["F", "2a", 0.3564, 0, 0.1218], ["F", "2a", 0.6437, 0, 0.7268], ["F", "2a", 0.98, 0, 0.602], ["F", "4b", 0.1586, 0.3161, 0.1444], ["F", "4b", 0.3318, 0.1788, 0.6825]], "relaxed_in": "r²SCAN", "starting_structure": "a calculated one from the Alexandria database"}, "values": {"mean_charges_e": {"Ag": 0.85, "Pd": 1.79, "F": -0.62}, "charges_of_unlike_sites_e": {"Ag1": 0.79, "Ag2": 0.89, "F1": -0.62, "F2": -0.6, "F3": -0.7, "F4": -0.62, "F5": -0.6}, "mean_basin_volumes_Å3": {"Ag": 18.1, "Pd": 10.8, "F": 12.8}}, "ground_state": {"method": "r²SCAN", "program": "our DFT code", "energy_above_hull_meV_per_atom": 29, "magnetic_order": "none"}, "notes_on_the_results": {"notes": ["The remaining notes are on the crystal's structure and ground state.", "The crystal's relaxation moved far from the starting structure."]}, "run_times": {"this_property": ["Our DFT code, r²SCAN single point with Bader charges (11 atoms, 240 k-points): 28 s on 4 vCPUs (AMD EPYC)."]}}